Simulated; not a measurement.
{"formula": "CoIrGa2", "space_group": "P4/mmm", "property": "magnetocrystalline anisotropy and orbital moments", "method": {"name": "r²SCAN with spin–orbit coupling, in the projected form, by second variation, summed by tetrahedra", "program": "dft", "known_error": "On 20 ferromagnetic metals in our tests, given their measured structures and orders, it had the measured easy direction for 16 and the anisotropy constant within a factor of two for 10, but another order can reverse its sign. r²SCAN has no unique form for spins that can tilt. On 60 random magnets with small cells, in the DFT code but with smearing, older PAW data and coarser k-meshes, the spin–orbit part in its multicollinear form, which we trust less, differed from the projected form's by a median of 21%, and had the other sign for 6. In the projected form, second variation came within 10% of self-consistent runs for 56 of the 58 of those that had both."}, "notes": ["With so heavy an element, second variation can be a third off a self-consistent result.", "The anisotropy is for 0 K, and includes the dipolar energy. We haven't tested the orbital moments against measurements.", "The remaining notes are on the crystal's structure and ground state.", "r²SCAN puts the magnetic metals Cr, Fe and Co too low in energy beside many of their compounds, so one that has been made can seem unstable, most of all where that element is among its competing phases.", "r²SCAN can give a metal moments that are too large, or that the real one lacks, and can choose the wrong order."], "caution": "The crystal's structure or ground state is in some doubt; see the notes after the results.", "structure": {"cell": {"a": 4.226, "c": 2.927}, "sites": [["Co", "1a", 0, 0, 0], ["Ir", "1c", 0.5, 0.5, 0], ["Ga", "2e", 0, 0.5, 0.5]], "relaxed_in": "r²SCAN", "starting_structure": "a calculated one from the Alexandria database"}, "values": {"anisotropy_constant_MJ_per_m3": 4.37, "anisotropy_energy_meV_per_magnetic_atom": 1.4, "easy_axis": "c", "direction_is_clear_of_the_k_point_error": true, "orbital_moments_μB": {"spins along c": {"Co": 0.043}, "spins along a": {"Co": 0.039}}}, "ground_state": {"method": "r²SCAN", "program": "dft", "energy_above_hull_meV_per_atom": 78, "magnetic_order": "antiferromagnetic"}, "notes_on_the_results": {"notes": ["In the calculated order, spins are opposed in all of the Co–Co pairs at 2.93 Å and in all at 4.23 Å. The real crystal's pattern can be another.", "Spin–orbit coupling is added to the collinear state by second variation. In r²SCAN the spin moments within atomic spheres are Co ±1.28 μB.", "The easy axis is c. Spins at right angles to it, along a, cost 1.42 meV per magnetic atom more, so K = 4.37 MJ/m³, to within about 0.05 from the k-points and how they are summed.", "In meV per magnetic atom, the energy along a less that along c is made of +1.43 from spin–orbit coupling in second variation with smearing, +0.00 from removing the smearing and −0.01 from the dipolar fields between the atoms (without a sample's shape). Half the change in each element's spin–orbit energy is Co +0.01, Ir +1.23, Ga −0.01. That splits what two elements cause together equally between them, and would add up to the first part if second order were exact.", "Orbital moments are means over a site's atoms, projected on orthogonalised (Löwdin) atomic orbitals, in second variation, and positive where parallel to the atom's spin.", "The dipolar part is summed over the spin density of the run without spin–orbit coupling. It leaves out each atom's field on itself, taking an atom to be all the points that lie nearest to it.", "In its projected form, r²SCAN sees the spin density only along the direction that is being tested, so a tilt of the spins away from that direction has no exchange field.", "The finest k-mesh has 4,096 points. The directions' energies are summed on it by tetrahedra, which have no smearing but converge more slowly with the k-mesh. The density, the spin and orbital moments and the elements' shares have a Gaussian smearing of 0.1 eV. The PAW data and the cutoff, of 627 eV, are the defaults of the DFT code.", "The remaining notes are on the crystal's structure and ground state.", "Another structure of this formula, one from the Materials Project in space group Fm-3m, lies 45 meV per atom below the crystal."]}, "run_times": {"this_property": ["r²SCAN single point (8 atoms, 8×8×8 k-mesh, spin-polarised): 47 s on 4 vCPUs (Intel Xeon).", "NumPy and SciPy, dipolar sum over the spin density: 7 s on 4 vCPUs (Intel Xeon).", "r²SCAN single point with force-theorem magnetic anisotropy, continued from the converged state (8 atoms, 8×8×8 k-mesh, 16×16×16 k-mesh for the non-self-consistent bands, spin-polarised): 6.5 min on 4 vCPUs (Intel Xeon).", "Together these used 30 vCPU-minutes."]}}